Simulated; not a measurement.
{"formula": "Li4Co3OF11", "space_group": "P1", "property": "Bader charges", "method": {"name": "r²SCAN+U (U = 2.3 eV on Co), with Bader's analysis of the density", "program": "our DFT code", "known_error": "In our tests on over 100 crystals, our DFT code's and VASP's mean charges of an element differed by 0.01 e in the median, and by about 0.3 e at most, in perchlorates, where our DFT code's match a calculation with all the electrons."}, "notes": ["Sites are numbered by element in the order of the structure's list, and are given only where an element's atoms differ by 0.05 e or more.", "A Bader charge is not an oxidation state: in a salt it's usually smaller, and in an alloy it also counts how the atoms share the space.", "Our own script averages the atoms' charges, and gives any maximum of the density on a bond between two like atoms of a non-metal or metalloid to those atoms.", "The remaining notes are on the crystal's structure and ground state.", "In our tests on five chlorides and bromides, the gap in r²SCAN with a U was up to 1.5 eV too narrow. We have tested no fluoride, whose gap may be several eV too narrow.", "r²SCAN+U can choose the wrong magnetic order, or give one to a crystal that really has none."], "caution": "The crystal's structure or ground state is in some doubt; see the notes after the results.", "values": {"mean_charges_e": {"Li": 0.92, "Co": 1.94, "O": -1.03, "F": -0.77}, "charges_of_unlike_sites_e": {"F1": -0.83, "F2": -0.76, "F3": -0.78, "F4": -0.76, "F5": -0.81, "F6": -0.76, "F7": -0.8, "F8": -0.74, "F9": -0.79, "F10": -0.76, "F11": -0.71}, "mean_basin_volumes_Å3": {"Li": 3.1, "Co": 7.5, "O": 12.2, "F": 13.3}}, "structure": {"cell": {"a": 5.585, "b": 5.829, "c": 6.222, "alpha": 99.89, "beta": 100.79, "gamma": 96.98}, "sites": [["Li", "1a", 0, 0, 0], ["Li", "1a", 0.1911, 0.2604, 0.5943], ["Li", "1a", 0.4741, 0.8108, 0.7776], ["Li", "1a", 0.7163, 0.2957, 0.8249], ["Co", "1a", 0.2835, 0.5203, 0.1035], ["Co", "1a", 0.566, 0.0396, 0.3096], ["Co", "1a", 0.8685, 0.6689, 0.4604], ["O", "1a", 0.5608, 0.7133, 0.3127], ["F", "1a", 0.0551, 0.2703, 0.8576], ["F", "1a", 0.1813, 0.6098, 0.5802], ["F", "1a", 0.272, 0.8374, 0.0252], ["F", "1a", 0.3021, 0.2453, 0.2494], ["F", "1a", 0.4574, 0.0644, 0.6012], ["F", "1a", 0.4859, 0.4808, 0.8968], ["F", "1a", 0.6883, 0.0845, 0.0483], ["F", "1a", 0.7433, 0.3468, 0.4766], ["F", "1a", 0.8067, 0.7714, 0.7498], ["F", "1a", 0.9471, 0.9925, 0.422], ["F", "1a", 0.977, 0.5585, 0.1742]], "relaxed_in": "r²SCAN+U (U = 2.3 eV on Co)", "starting_structure": "a calculated one from the Alexandria database"}, "ground_state": {"method": "r²SCAN+U", "program": "our DFT code", "energy_above_hull_meV_per_atom": 78, "magnetic_order": "ferrimagnetic", "kind_of_order_is_decided_in_this_method": false}, "notes_on_the_results": {"notes": ["The remaining notes are on the crystal's structure and ground state.", "The magnetic order is undecided, since the lowest states are too close to rank with confidence."]}, "run_times": {"this_property": ["Our DFT code, r²SCAN+U single point with Bader charges (19 atoms, 240 k-points, spin-polarised): 3.1 min on 16 vCPUs (Intel Xeon)."]}}